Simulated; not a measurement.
{"series": "Hf0.5Zr0.5O2 with 2 X on cation sites, in a cell of 32 formula units, as a (001) film at -1% strain", "what_changes": "the element X", "about": "These values are gathered from the members' own records, and the series may have further members that aren't given here. A pair of members is compared in the methods that have both. The methods disagree on it if two put it in opposite orders, each by more than any stated margin, and it's otherwise too close to tell if one is within that margin. Signs are counted likewise. A percentage is null where the mean size is within the margin. Agreement between methods doesn't show that they're right.", "quantities": [{"quantity": "the monoclinic (P2₁/c) phase's energy over that of the polar phase in the film's named orientation, in meV per formula unit", "methods_and_checks": ["DFT, from structures that the learned potential PET-MAD proposed. Each semilocal functional has its own relaxations, and any other method is a single point on those of r²SCAN+rVV10. A film is a bulk cell, strained from its own composition's stress-free polar phase. This phase takes its lowest orientation on that plane in r²SCAN+rVV10, while the polar one that it's set against isn't turned. The other methods mostly keep that orientation, which needn't be their lowest. The nearest checks against measurements follow, for r²SCAN+rVV10. The tetragonal phase's energy over the monoclinic's at 0 K, against the heats of that change in hot HfO2 and ZrO2: 28% too high on 2 values (mark 30%); the change is 98% off. This missed our marks. Whether the dopants with which one lab found a high remanent polarisation (Y, La, Sr, Ba, Nd, Sm and Er) favour polar over monoclinic HfO2, at 6.25%, more than those with a low one (Al, Ga, In, Mg, Co and Ni): 42 of 42 pairs go the right way. This met our marks. The order within either group wasn't tested. Which way HfO2's phases move with more Y, Sr, Ba, Mg or Ce, against experiment: 5 of 6 go the right way. This met our marks. The wrong one is Mg's."], "members": [{"member": "Si", "note": "No value, as the polar phase distorted past our own limits for counting it as that phase, or changed its variant."}, {"member": "Ge", "r²SCAN+rVV10": -23.9, "r²SCAN": -33.9, "PBEsol": -41.1, "LDA": -33.2, "HSE06": -44.3}, {"member": "Ce", "r²SCAN+rVV10": -15.9, "r²SCAN": -31.2, "PBEsol": -32.4, "LDA": -19.2, "HSE06": -39.5}, {"member": "Ti", "r²SCAN+rVV10": -35.6, "r²SCAN": -49.5, "PBEsol": -51.9, "HSE06": -57.4}]}, {"quantity": "the tetragonal (P4₂/nmc) phase's energy over that of the polar phase in the film's named orientation, in meV per formula unit", "methods_and_checks": ["DFT, from structures that the learned potential PET-MAD proposed. Each semilocal functional has its own relaxations, and any other method is a single point on those of r²SCAN+rVV10. A film is a bulk cell, strained from its own composition's stress-free polar phase. This phase takes its lowest orientation on that plane in r²SCAN+rVV10, while the polar one that it's set against isn't turned. The other methods mostly keep that orientation, which needn't be their lowest. The nearest checks against measurements follow, for r²SCAN+rVV10. The tetragonal phase's energy over the monoclinic's at 0 K, against the heats of that change in hot HfO2 and ZrO2: 28% too high on 2 values (mark 30%); the change is 98% off. This missed our marks. Whether the dopants with which one lab found a high remanent polarisation (Y, La, Sr, Ba, Nd, Sm and Er) favour polar over monoclinic HfO2, at 6.25%, more than those with a low one (Al, Ga, In, Mg, Co and Ni): 42 of 42 pairs go the right way. This met our marks. The order within either group wasn't tested. Which way HfO2's phases move with more Y, Sr, Ba, Mg or Ce, against experiment: 5 of 6 go the right way. This met our marks. The wrong one is Mg's."], "members": [{"member": "Si", "note": "No value, as the polar phase distorted past our own limits for counting it as that phase, or changed its variant."}, {"member": "Ge", "note": "Its own record lists a doubt. Of the Hf and Zr that could have eight bonds in the tetragonal cell, fewer keep them in r²SCAN (50%) than in r²SCAN+rVV10 (90%). So that cell has distorted there, and part of the difference between the functionals is one of structure.", "r²SCAN+rVV10": 6.2, "PBEsol": 8.6, "LDA": -2.0, "HSE06": 3.5}, {"member": "Ce", "r²SCAN+rVV10": 41.2, "r²SCAN": 44.9, "PBEsol": 36.3, "LDA": 23.0, "HSE06": 41.4}, {"member": "Ti", "note": "Its own record lists a doubt. Of the Hf and Zr that could have eight bonds in the tetragonal cell, fewer keep them in r²SCAN (37%) and PBEsol (40%) than in r²SCAN+rVV10 (83%). So that cell has distorted there, and part of the difference between the functionals is one of structure.", "r²SCAN+rVV10": 44.1, "PBEsol": 39.3, "LDA": 36.1, "HSE06": 38.1}]}, {"quantity": "the best-oriented polar phase's energy over that of the polar phase in the film's named orientation, in meV per formula unit", "methods_and_checks": ["DFT, from structures that the learned potential PET-MAD proposed. Each semilocal functional has its own relaxations, and any other method is a single point on those of r²SCAN+rVV10. A film is a bulk cell, strained from its own composition's stress-free polar phase. This phase takes its lowest orientation on that plane in r²SCAN+rVV10, while the polar one that it's set against isn't turned. The other methods mostly keep that orientation, which needn't be their lowest. The nearest checks against measurements follow, for r²SCAN+rVV10. The tetragonal phase's energy over the monoclinic's at 0 K, against the heats of that change in hot HfO2 and ZrO2: 28% too high on 2 values (mark 30%); the change is 98% off. This missed our marks. Whether the dopants with which one lab found a high remanent polarisation (Y, La, Sr, Ba, Nd, Sm and Er) favour polar over monoclinic HfO2, at 6.25%, more than those with a low one (Al, Ga, In, Mg, Co and Ni): 42 of 42 pairs go the right way. This met our marks. The order within either group wasn't tested. Which way HfO2's phases move with more Y, Sr, Ba, Mg or Ce, against experiment: 5 of 6 go the right way. This met our marks. The wrong one is Mg's."], "members": [{"member": "Si", "note": "No value, as the polar phase distorted past our own limits for counting it as that phase, or changed its variant."}, {"member": "Ge", "r²SCAN+rVV10": 0.0, "r²SCAN": 0.0, "PBEsol": 0.0, "LDA": 0.0, "HSE06": 0.0}, {"member": "Ce", "r²SCAN+rVV10": 0.0, "r²SCAN": 0.0, "PBEsol": 0.0, "LDA": 0.0, "HSE06": 0.0}, {"member": "Ti", "r²SCAN+rVV10": 0.0, "r²SCAN": 0.0, "PBEsol": 0.0, "LDA": 0.0, "HSE06": 0.0}], "agreement": {"margin": 2.0, "all methods": {"on_each_member's_sign": {"agree": 0, "disagree": 0, "too_close_to_tell": 3}, "on_each_pair's_order": {"agree": 0, "disagree": 0, "too_close_to_tell": 3}}, "r²SCAN against r²SCAN+rVV10": {"on_each_member's_sign": {"agree": 0, "disagree": 0, "too_close_to_tell": 3}, "on_each_pair's_order": {"agree": 0, "disagree": 0, "too_close_to_tell": 3}, "mean_difference": 0.0, "mean_absolute_difference_as_percent_of_the_mean_size": null, "mean_absolute_difference_in_changes_between_members_as_percent_of_their_mean_size": null}, "PBEsol against r²SCAN+rVV10": {"on_each_member's_sign": {"agree": 0, "disagree": 0, "too_close_to_tell": 3}, "on_each_pair's_order": {"agree": 0, "disagree": 0, "too_close_to_tell": 3}, "mean_difference": 0.0, "mean_absolute_difference_as_percent_of_the_mean_size": null, "mean_absolute_difference_in_changes_between_members_as_percent_of_their_mean_size": null}, "LDA against r²SCAN+rVV10": {"on_each_member's_sign": {"agree": 0, "disagree": 0, "too_close_to_tell": 3}, "on_each_pair's_order": {"agree": 0, "disagree": 0, "too_close_to_tell": 3}, "mean_difference": 0.0, "mean_absolute_difference_as_percent_of_the_mean_size": null, "mean_absolute_difference_in_changes_between_members_as_percent_of_their_mean_size": null}, "HSE06 against r²SCAN+rVV10": {"on_each_member's_sign": {"agree": 0, "disagree": 0, "too_close_to_tell": 3}, "on_each_pair's_order": {"agree": 0, "disagree": 0, "too_close_to_tell": 3}, "mean_difference": 0.0, "mean_absolute_difference_as_percent_of_the_mean_size": null, "mean_absolute_difference_in_changes_between_members_as_percent_of_their_mean_size": null}}}, {"quantity": "the polar phase's gap, in eV", "methods_and_checks": ["DFT, from structures that the learned potential PET-MAD proposed. Each semilocal functional has its own relaxations, and any other method is a single point on those of r²SCAN+rVV10. A film is a bulk cell, strained from its own composition's stress-free polar phase. The gap counts a defect's level. The nearest checks against measurements follow. The HSE06 gap, against a film of Hf0.5Zr0.5O2: 6% too high on 1 value (mark 10%). This met our marks."], "members": [{"member": "Si", "note": "No value, as the polar phase distorted past our own limits for counting it as that phase, or changed its variant."}, {"member": "Ge", "r²SCAN+rVV10": 4.36, "r²SCAN": 4.38, "PBEsol": 3.7, "LDA": 3.71, "HSE06": 5.51}, {"member": "Ce", "r²SCAN+rVV10": 2.43, "r²SCAN": 2.38, "PBEsol": 2.14, "LDA": 2.2, "HSE06": 4.07}, {"member": "Ti", "r²SCAN+rVV10": 3.42, "r²SCAN": 3.41, "PBEsol": 3.04, "LDA": 3.06, "HSE06": 4.71}], "agreement": {"margin": 0.03, "all methods": {"on_each_member's_sign": {"agree": 3, "disagree": 0}, "on_each_pair's_order": {"agree": 3, "disagree": 0}}, "r²SCAN against r²SCAN+rVV10": {"on_each_member's_sign": {"agree": 3, "disagree": 0}, "on_each_pair's_order": {"agree": 3, "disagree": 0}, "mean_difference": -0.0133, "mean_absolute_difference_as_percent_of_the_mean_size": 0.8, "mean_absolute_difference_in_changes_between_members_as_percent_of_their_mean_size": 3.6}, "PBEsol against r²SCAN+rVV10": {"on_each_member's_sign": {"agree": 3, "disagree": 0}, "on_each_pair's_order": {"agree": 3, "disagree": 0}, "mean_difference": -0.443, "mean_absolute_difference_as_percent_of_the_mean_size": 13.0, "mean_absolute_difference_in_changes_between_members_as_percent_of_their_mean_size": 19.2}, "LDA against r²SCAN+rVV10": {"on_each_member's_sign": {"agree": 3, "disagree": 0}, "on_each_pair's_order": {"agree": 3, "disagree": 0}, "mean_difference": -0.413, "mean_absolute_difference_as_percent_of_the_mean_size": 12.1, "mean_absolute_difference_in_changes_between_members_as_percent_of_their_mean_size": 21.8}, "HSE06 against r²SCAN+rVV10": {"on_each_member's_sign": {"agree": 3, "disagree": 0}, "on_each_pair's_order": {"agree": 3, "disagree": 0}, "mean_difference": 1.36, "mean_absolute_difference_as_percent_of_the_mean_size": 40.0, "mean_absolute_difference_in_changes_between_members_as_percent_of_their_mean_size": 25.4}}}, {"quantity": "the barrier to uniform reversal by the tetragonal structure, in meV per formula unit", "methods_and_checks": ["DFT, from structures that the learned potential PET-MAD proposed. Each semilocal functional has its own relaxations, and any other method is a single point on those of r²SCAN+rVV10. A film is a bulk cell, strained from its own composition's stress-free polar phase. A barrier is its top over the starting state, so it leaves out the larger climb from any lower structure on the way. Barriers have no measured values. The nearest checks against measurements follow, for r²SCAN+rVV10. The steepest slope of a uniform reversal's energy against its polarisation, on the route where it's least, against the coercive fields along c of (111) HfO2 films with Ce, Y or Zr: 7.7 times as large on 5 values (mark 50%). This missed our marks. Films switch by nuclei and moving walls."], "members": [{"member": "Si", "note": "No value, as the polar phase distorted past our own limits for counting it as that phase, or changed its variant."}, {"member": "Ge", "r²SCAN+rVV10": 39.1, "r²SCAN": 37.5, "PBEsol": 37.6, "LDA": 36.8, "HSE06": 33.6}, {"member": "Ce", "r²SCAN+rVV10": 52.4, "r²SCAN": 52.1, "PBEsol": 47.4, "LDA": 42.8, "HSE06": 49.0}, {"member": "Ti", "r²SCAN+rVV10": 67.1, "r²SCAN": 77.9, "PBEsol": 80.9, "LDA": 58.7, "HSE06": 60.6}], "agreement": {"margin": 2.0, "all methods": {"on_each_member's_sign": {"agree": 3, "disagree": 0}, "on_each_pair's_order": {"agree": 3, "disagree": 0}}, "r²SCAN against r²SCAN+rVV10": {"on_each_member's_sign": {"agree": 3, "disagree": 0}, "on_each_pair's_order": {"agree": 3, "disagree": 0}, "mean_difference": 2.97, "mean_absolute_difference_as_percent_of_the_mean_size": 8.0, "mean_absolute_difference_in_changes_between_members_as_percent_of_their_mean_size": 44.3}, "PBEsol against r²SCAN+rVV10": {"on_each_member's_sign": {"agree": 3, "disagree": 0}, "on_each_pair's_order": {"agree": 3, "disagree": 0}, "mean_difference": 2.43, "mean_absolute_difference_as_percent_of_the_mean_size": 12.8, "mean_absolute_difference_in_changes_between_members_as_percent_of_their_mean_size": 67.1}, "LDA against r²SCAN+rVV10": {"on_each_member's_sign": {"agree": 3, "disagree": 0}, "on_each_pair's_order": {"agree": 3, "disagree": 0}, "mean_difference": -6.77, "mean_absolute_difference_as_percent_of_the_mean_size": 12.8, "mean_absolute_difference_in_changes_between_members_as_percent_of_their_mean_size": 26.1}, "HSE06 against r²SCAN+rVV10": {"on_each_member's_sign": {"agree": 3, "disagree": 0}, "on_each_pair's_order": {"agree": 3, "disagree": 0}, "mean_difference": -5.13, "mean_absolute_difference_as_percent_of_the_mean_size": 9.7, "mean_absolute_difference_in_changes_between_members_as_percent_of_their_mean_size": 11.1}}}, {"quantity": "the barrier to uniform reversal across the cation planes, in meV per formula unit", "methods_and_checks": ["DFT, from structures that the learned potential PET-MAD proposed. Each semilocal functional has its own relaxations, and any other method is a single point on those of r²SCAN+rVV10. A film is a bulk cell, strained from its own composition's stress-free polar phase. A barrier is its top over the starting state, so it leaves out the larger climb from any lower structure on the way. Barriers have no measured values. The nearest checks against measurements follow, for r²SCAN+rVV10. The steepest slope of a uniform reversal's energy against its polarisation, on the route where it's least, against the coercive fields along c of (111) HfO2 films with Ce, Y or Zr: 7.7 times as large on 5 values (mark 50%). This missed our marks. Films switch by nuclei and moving walls."], "members": [{"member": "Si", "note": "No value, as the polar phase distorted past our own limits for counting it as that phase, or changed its variant."}, {"member": "Ge", "r²SCAN+rVV10": 151.0, "r²SCAN": 168.5, "PBEsol": 150.8, "LDA": 143.7, "HSE06": 185.4}, {"member": "Ce", "r²SCAN+rVV10": 142.3, "r²SCAN": 155.1, "PBEsol": 143.9, "LDA": 140.4, "HSE06": 171.5}, {"member": "Ti", "r²SCAN+rVV10": 131.6, "r²SCAN": 143.1, "PBEsol": 133.6, "LDA": 130.7, "HSE06": 158.1}], "agreement": {"margin": 2.0, "all methods": {"on_each_member's_sign": {"agree": 3, "disagree": 0}, "on_each_pair's_order": {"agree": 3, "disagree": 0}}, "r²SCAN against r²SCAN+rVV10": {"on_each_member's_sign": {"agree": 3, "disagree": 0}, "on_each_pair's_order": {"agree": 3, "disagree": 0}, "mean_difference": 13.9, "mean_absolute_difference_as_percent_of_the_mean_size": 9.8, "mean_absolute_difference_in_changes_between_members_as_percent_of_their_mean_size": 30.9}, "PBEsol against r²SCAN+rVV10": {"on_each_member's_sign": {"agree": 3, "disagree": 0}, "on_each_pair's_order": {"agree": 3, "disagree": 0}, "mean_difference": 1.13, "mean_absolute_difference_as_percent_of_the_mean_size": 0.9, "mean_absolute_difference_in_changes_between_members_as_percent_of_their_mean_size": 11.3}, "LDA against r²SCAN+rVV10": {"on_each_member's_sign": {"agree": 3, "disagree": 0}, "on_each_pair's_order": {"agree": 3, "disagree": 0}, "mean_difference": -3.37, "mean_absolute_difference_as_percent_of_the_mean_size": 2.4, "mean_absolute_difference_in_changes_between_members_as_percent_of_their_mean_size": 33.0}, "HSE06 against r²SCAN+rVV10": {"on_each_member's_sign": {"agree": 3, "disagree": 0}, "on_each_pair's_order": {"agree": 3, "disagree": 0}, "mean_difference": 30.0, "mean_absolute_difference_as_percent_of_the_mean_size": 21.2, "mean_absolute_difference_in_changes_between_members_as_percent_of_their_mean_size": 40.7}}}, {"quantity": "the barrier on the lowest free path found, in meV per formula unit", "methods_and_checks": ["DFT, from structures that the learned potential PET-MAD proposed. Each semilocal functional has its own relaxations, and any other method is a single point on those of r²SCAN+rVV10. A film is a bulk cell, strained from its own composition's stress-free polar phase. A barrier is its top over the starting state, so it leaves out the larger climb from any lower structure on the way. On a free path the rows of atoms needn't reverse in step, so its barrier depends on the cell's size. The main method is r²SCAN+rVV10. The other methods have only the saddle that is highest in the main one. Barriers have no measured values. The nearest checks against measurements follow, for r²SCAN+rVV10. The steepest slope of a uniform reversal's energy against its polarisation, on the route where it's least, against the coercive fields along c of (111) HfO2 films with Ce, Y or Zr: 7.7 times as large on 5 values (mark 50%). This missed our marks. Films switch by nuclei and moving walls."], "members": [{"member": "Si", "note": "No value, as the polar phase distorted past our own limits for counting it as that phase, or changed its variant."}, {"member": "Ge", "r²SCAN+rVV10": 19.4, "r²SCAN": 18.7, "PBEsol": 20.5, "LDA": 17.8, "HSE06": 16.1}, {"member": "Ce", "r²SCAN+rVV10": 37.1, "r²SCAN": 36.6, "PBEsol": 33.9, "LDA": 37.3, "HSE06": 39.7}, {"member": "Ti", "note": "Its own record lists a doubt. In PET-MAD the free path passes through a structure 49 meV per formula unit below both polar states. The barrier that is given counts from the start, and the climb out of that structure is larger.", "r²SCAN+rVV10": 33.4, "r²SCAN": 34.5, "PBEsol": 30.3, "LDA": 32.6, "HSE06": 36.9}], "agreement": {"margin": 2.0, "all methods": {"on_each_member's_sign": {"agree": 3, "disagree": 0}, "on_each_pair's_order": {"agree": 3, "disagree": 0}}, "r²SCAN against r²SCAN+rVV10": {"on_each_member's_sign": {"agree": 3, "disagree": 0}, "on_each_pair's_order": {"agree": 3, "disagree": 0}, "mean_difference": -0.0333, "mean_absolute_difference_as_percent_of_the_mean_size": 2.6, "mean_absolute_difference_in_changes_between_members_as_percent_of_their_mean_size": 10.2}, "PBEsol against r²SCAN+rVV10": {"on_each_member's_sign": {"agree": 3, "disagree": 0}, "on_each_pair's_order": {"agree": 3, "disagree": 0}, "mean_difference": -1.73, "mean_absolute_difference_as_percent_of_the_mean_size": 8.2, "mean_absolute_difference_in_changes_between_members_as_percent_of_their_mean_size": 24.3}, "LDA against r²SCAN+rVV10": {"on_each_member's_sign": {"agree": 3, "disagree": 0}, "on_each_pair's_order": {"agree": 3, "disagree": 0}, "mean_difference": -0.733, "mean_absolute_difference_as_percent_of_the_mean_size": 2.9, "mean_absolute_difference_in_changes_between_members_as_percent_of_their_mean_size": 10.2}, "HSE06 against r²SCAN+rVV10": {"on_each_member's_sign": {"agree": 3, "disagree": 0}, "on_each_pair's_order": {"agree": 3, "disagree": 0}, "mean_difference": 0.933, "mean_absolute_difference_as_percent_of_the_mean_size": 10.5, "mean_absolute_difference_in_changes_between_members_as_percent_of_their_mean_size": 38.4}}}, {"quantity": "the polarisation that reverses by the tetragonal structure, in μC/cm²", "methods_and_checks": ["DFT, from structures that the learned potential PET-MAD proposed. Each semilocal functional has its own relaxations, and any other method is a single point on those of r²SCAN+rVV10. A film is a bulk cell, strained from its own composition's stress-free polar phase. The nearest checks against measurements follow, for r²SCAN+rVV10. The polarisation by the tetragonal route, against spontaneous ones inferred from Y-doped HfO2 films: 12% off on 3 values (mark 20%). This met our marks. That polarisation, against √3 times the remanent one of (111) HfO2 films with Ce, Y or Zr: 2.1 times as large on 5 values (mark 20%); the changes are 46% off; 2 of 2 go the right way. This missed our marks. A remanent value counts only the part of a film that is polar and switches."], "members": [{"member": "Si", "note": "No value, as the polar phase distorted past our own limits for counting it as that phase, or changed its variant."}, {"member": "Ge", "r²SCAN+rVV10": 48.8, "r²SCAN": 46.4, "PBEsol": 49.8, "LDA": 52.4}, {"member": "Ce", "r²SCAN+rVV10": 54.4, "r²SCAN": 52.6, "PBEsol": 54.5, "LDA": 56.0}, {"member": "Ti", "r²SCAN+rVV10": 57.7, "r²SCAN": 55.3, "PBEsol": 58.3, "LDA": 60.4}], "agreement": {"margin": 0.3, "all methods": {"on_each_member's_sign": {"agree": 3, "disagree": 0}, "on_each_pair's_order": {"agree": 3, "disagree": 0}}, "r²SCAN against r²SCAN+rVV10": {"on_each_member's_sign": {"agree": 3, "disagree": 0}, "on_each_pair's_order": {"agree": 3, "disagree": 0}, "mean_difference": -2.2, "mean_absolute_difference_as_percent_of_the_mean_size": 4.1, "mean_absolute_difference_in_changes_between_members_as_percent_of_their_mean_size": 6.7}, "PBEsol against r²SCAN+rVV10": {"on_each_member's_sign": {"agree": 3, "disagree": 0}, "on_each_pair's_order": {"agree": 3, "disagree": 0}, "mean_difference": 0.567, "mean_absolute_difference_as_percent_of_the_mean_size": 1.1, "mean_absolute_difference_in_changes_between_members_as_percent_of_their_mean_size": 10.1}, "LDA against r²SCAN+rVV10": {"on_each_member's_sign": {"agree": 3, "disagree": 0}, "on_each_pair's_order": {"agree": 3, "disagree": 0}, "mean_difference": 2.63, "mean_absolute_difference_as_percent_of_the_mean_size": 4.9, "mean_absolute_difference_in_changes_between_members_as_percent_of_their_mean_size": 22.5}}}, {"quantity": "the polarisation that reverses across the cation planes, in μC/cm²", "methods_and_checks": ["DFT, from structures that the learned potential PET-MAD proposed. Each semilocal functional has its own relaxations, and any other method is a single point on those of r²SCAN+rVV10. A film is a bulk cell, strained from its own composition's stress-free polar phase. The nearest checks against measurements follow, for r²SCAN+rVV10. The polarisation by the tetragonal route, against spontaneous ones inferred from Y-doped HfO2 films: 12% off on 3 values (mark 20%). This met our marks. That polarisation, against √3 times the remanent one of (111) HfO2 films with Ce, Y or Zr: 2.1 times as large on 5 values (mark 20%); the changes are 46% off; 2 of 2 go the right way. This missed our marks. A remanent value counts only the part of a film that is polar and switches."], "members": [{"member": "Si", "note": "No value, as the polar phase distorted past our own limits for counting it as that phase, or changed its variant."}, {"member": "Ge", "r²SCAN+rVV10": 75.5, "r²SCAN": 77.2, "PBEsol": 74.7, "LDA": 74.3}, {"member": "Ce", "r²SCAN+rVV10": 68.0, "r²SCAN": 69.2, "PBEsol": 68.3, "LDA": 68.8}, {"member": "Ti", "r²SCAN+rVV10": 66.7, "r²SCAN": 68.3, "PBEsol": 66.4, "LDA": 66.5}], "agreement": {"margin": 0.3, "all methods": {"on_each_member's_sign": {"agree": 3, "disagree": 0}, "on_each_pair's_order": {"agree": 3, "disagree": 0}}, "r²SCAN against r²SCAN+rVV10": {"on_each_member's_sign": {"agree": 3, "disagree": 0}, "on_each_pair's_order": {"agree": 3, "disagree": 0}, "mean_difference": 1.5, "mean_absolute_difference_as_percent_of_the_mean_size": 2.1, "mean_absolute_difference_in_changes_between_members_as_percent_of_their_mean_size": 5.7}, "PBEsol against r²SCAN+rVV10": {"on_each_member's_sign": {"agree": 3, "disagree": 0}, "on_each_pair's_order": {"agree": 3, "disagree": 0}, "mean_difference": -0.267, "mean_absolute_difference_as_percent_of_the_mean_size": 0.7, "mean_absolute_difference_in_changes_between_members_as_percent_of_their_mean_size": 12.5}, "LDA against r²SCAN+rVV10": {"on_each_member's_sign": {"agree": 3, "disagree": 0}, "on_each_pair's_order": {"agree": 3, "disagree": 0}, "mean_difference": -0.2, "mean_absolute_difference_as_percent_of_the_mean_size": 1.0, "mean_absolute_difference_in_changes_between_members_as_percent_of_their_mean_size": 22.7}}}]}